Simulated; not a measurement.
{"film": "amorphous In–Ga–Zn oxide (In:Ga:Zn = 1:4:1)", "defect": "an oxygen vacancy", "method": "Plane-wave PAW DFT in VASP 6.6.1, with the potentials In_d, Ga_d_GW, Zn, O and H, at 450 eV, in a periodic amorphous cell of about 72 metal atoms, made self-consistent at the one k-point (¼, ¼, ¼). Each run begins with a rough one in PBEsol, which in a charged cell gives a BRMIX warning, as it starts from neutral atoms. Every run is a single point at a structure that r²SCAN relaxed in our DFT code, in a cell that a learned potential had quenched. A defect's structure is a minimum from a search about one site. It needn't be the lowest there, nor its charge the stable one. The cell has one defect for about 100 O, and a uniform background cancels any charge. Its O are matched to the perfect film's by the least movement, which also names any vacant site, and a distance from the defect is from the nearest of that site and its H. r²SCAN and LAK are meta-GGAs, and HSE06 is a screened hybrid. A quadrupole coupling, as NMR sees it, is C_Q = eQV_zz/h, where V_zz is the largest principal value in size of the electric field gradient at the nucleus, with the atoms at rest and no spin. η is that tensor's asymmetry, from 0 to 1, and near 1 the sign of C_Q means little. Q is 2.85783 for ²H, −25.58 for ¹⁷O, 772 for ¹¹⁵In, 107 for ⁷¹Ga and 122 for ⁶⁷Zn, in mb (Pyykkö, Mol. Phys. 116, 1328, 2018), the last good to 8%. The cores are frozen, so their polarisation is left out. The atoms described are any H, any hydroxyl's O, the nearest metal to any H on metal and, where electrons are trapped, the nearby metal or pair of metals whose spheres gain most s electrons in r²SCAN. Beside an H, those must also match the metals that hold the electrons in our DFT code. If that leaves no O or no metal, the most changed one is added, which is that within 4 Å whose 1s level the defect moves most, up or down. In, Ga and Zn count as bonded to O within 2.65, 2.35 and 2.5 Å, and to H within 2.45, 2.2 and 2.25, and H to O within 1.3.", "film's_making": "The film is modelled by 8 cubic, periodic and stoichiometric cells of 174 atoms, with no surface and no hydrogen of their own. A learned potential cooled each from a melt, at 10 K/ps from 1,900 to 700 K, at no pressure. r²SCAN relaxed the cells to zero pressure, though a cube keeps a shear stress of about 1 GPa, and aged them: it put a vacancy (neutral, and +2) or a proton at each O, or a hydride beside each metal atom, relaxed, undid that and relaxed again, and kept any form that was over 0.04 eV lower with no O–O or metal–metal bond. A wider search can still find lower ones. A sputtered or ALD film isn't made so, and its structure may differ.", "known_errors": "Against PySCF's r²SCAN with all electrons in 11 small molecules, the gradients at In, Ga and Zn were on average 10 to 12% too small with the usual potentials, and 2 to 4% with semicore ones, which free the next s and p shells. With either they were about 4% too small at O, and 3% too large at H. In four cells of amorphous InGaZnO₄, semicore potentials raised In's by 10%, Ga's by 9% and Zn's by 4%. No value here is corrected for that. In five defects' cells with the usual potentials, a cutoff of 600 eV or four k-points moved an element's in r²SCAN by under 1% on average. No larger cell was tried, and no second code has repeated a film.", "lab_check": "Against seven measured couplings of Zn, Ga and O in crystalline oxides and hydroxides, r²SCAN's median miss was 20%, which misses our bar of 15%, LAK's 20% and HSE06's 18%. r²SCAN's were 20 to 26% too small at three Ga, 43% at the one Zn, and up to 17% too large at three O. With semicore potentials, which we tried afterwards, its median miss was 18%. We found none at In or H, or in a film.", "series": "Quadrupole couplings: oxygen vacancies in amorphous In–Ga–Zn oxide (In:Ga:Zn = 1:4:1)", "cell": {"name": "cell 5, site 136", "atoms_with_no_defect": "In12 Ga48 Zn12 O102", "side_Å": 12.86, "film's_density_g/cm³": 5.53}, "charge": "0", "metals_about_the_vacant_site_in_the_perfect_film": "InGa2", "atoms_within_4_Å_of_the_defect_or_described_below,_by_their_numbers_in_this_cell,_xyz_in_Å": "the vacant site: 0.00 0.00 0.00; In 11: -0.14 1.04 0.55; Ga 27: 0.47 -1.43 -0.38; O 101: -2.35 0.91 0.54; O 106: 1.20 0.66 2.30; O 80: 0.86 -2.13 1.49; O 105: -1.68 0.43 -2.23; O 123: -0.26 2.87 -0.83; O 112: -0.93 -2.77 -0.77; O 152: 1.71 -1.91 -1.63; Ga 28: -3.04 0.09 -0.94; O 136: 2.49 2.19 0.07; Ga 41: -0.72 2.06 -2.53; O 93: -0.28 2.89 1.76; Ga 14: 1.80 -1.09 2.69; O 111: 1.19 2.06 -2.76; Zn 69: -2.74 -2.71 0.35; Ga 42: -0.53 -3.16 2.24; O 147: 3.89 -0.59 -0.21; O 135: -0.99 -0.36 3.85", "about_this_form": ["The film doesn't go back once this defect is undone, so its changes include a lasting rearrangement."], "nuclei": [{"nucleus": "¹⁷O of atom 111", "is": "the most changed O within 4 Å", "neighbours_(and_how_many_O_each_metal_has)": "Ga at 1.83 Å (4 O), Ga at 1.92 Å (5 O), In at 2.12 Å (6 O)", "from_the_defect_Å": 3.65, "in_the_perfect_film": "Ga at 1.81 Å (4 O), Ga at 1.88 Å (5 O), Zn at 2.07 Å (5 O)", "moved_from_there_Å": 1.39, "in_the_perfect_film_in_r²SCAN": {"C_Q_MHz": -4.72, "η": 0.78}, "C_Q_MHz": {"r²SCAN": 4.71, "LAK": 4.35, "HSE06": 4.95}, "η": {"r²SCAN": 0.57, "LAK": 0.61, "HSE06": 0.53}}, {"nucleus": "¹¹⁵In of atom 11", "is": "a metal with a share of the trapped electrons", "neighbours": "O at 2.21, 2.22, 2.24 and 2.29 Å; nearest metal Ga at 2.71 Å", "from_the_defect_Å": 1.19, "in_the_perfect_film": "O at 2.12, 2.12, 2.13, 2.13 and 2.18 Å; nearest metal Ga at 3.13 Å", "moved_from_there_Å": 1.42, "s_electrons_gained_in_r²SCAN": 0.13, "in_the_perfect_film_in_r²SCAN": {"C_Q_MHz": -189, "η": 0.8}, "C_Q_MHz": {"r²SCAN": -295, "LAK": -305, "HSE06": -316}, "η": {"r²SCAN": 0.91, "LAK": 0.85, "HSE06": 0.87}}, {"nucleus": "⁷¹Ga of atom 27", "is": "a metal with a share of the trapped electrons", "neighbours": "O at 1.83, 1.98 and 2.03 Å; nearest metal In at 2.71 Å", "from_the_defect_Å": 1.55, "in_the_perfect_film": "O at 1.78, 1.84, 1.91 and 1.93 Å; nearest metal Ga at 3.15 Å", "moved_from_there_Å": 0.33, "s_electrons_gained_in_r²SCAN": 0.1, "in_the_perfect_film_in_r²SCAN": {"C_Q_MHz": -23.9, "η": 0.51}, "C_Q_MHz": {"r²SCAN": -28.1, "LAK": -29.3, "HSE06": -29.3}, "η": {"r²SCAN": 0.65, "LAK": 0.65, "HSE06": 0.65}}], "other_atoms_within_4_Å": {"columns": "the atom (and its neighbours), its distance from the defect in Å, C_Q in MHz in the perfect film in r²SCAN, the same here in r²SCAN, LAK and HSE06, and η here in r²SCAN", "rows": ["O 101 (In2Ga) 2.57 5.24 5.35 4.95 5.57 0.59", "O 106 (In2GaZn) 2.68 3.62 -2.82 -2.71 -2.97 0.72", "O 80 (Ga3) 2.74 6.02 5.88 5.50 6.09 0.22", "O 105 (Ga3) 2.82 6.02 5.77 5.48 5.94 0.36", "O 123 (In2Ga2, was InGa2Zn) 3.00 -4.14 -4.65 -4.48 -4.73 0.83", "O 112 (InGa2Zn) 3.02 -4.16 -3.81 -3.69 -3.94 0.47", "O 152 (GaZn2) 3.04 5.24 6.15 5.86 6.25 0.36", "Ga 28 (4 O) 3.18 -12.5 -17.4 -17.5 -18.3 0.65", "O 136 (In2Ga) 3.32 5.67 4.73 4.40 4.98 0.12", "Ga 41 (5 O, was 4 O) 3.34 9.8 18.6 18.7 19.2 0.45", "O 93 (InGa2) 3.40 4.40 -4.02 -3.86 4.21 0.99", "Ga 14 (4 O) 3.41 -12.8 -16.6 -16.6 -17.2 0.18", "Zn 69 (4 O) 3.87 28.9 27.8 28.2 28.5 0.83", "Ga 42 (4 O) 3.91 -19.1 -18.5 -18.5 -19.4 0.10", "O 147 (Ga2Zn) 3.94 5.15 -5.29 -4.98 -5.52 0.80", "O 135 (Ga2Zn, was InGa2) 3.99 5.83 -3.68 -3.50 -3.82 0.70"]}, "run_times": ["r²SCAN ground state, with core levels and field gradients, in VASP, 2 runs (173 to 174 atoms): 331 to 490 s each on 16 vCPUs (AMD EPYC, Intel Xeon).", "LAK ground state, with core levels and field gradients, in VASP (173 atoms): 658 s on 16 vCPUs (Intel Xeon).", "HSE06 ground state, with core levels and field gradients, in VASP (173 atoms): 3,392 s on 16 vCPUs (Intel Xeon)."]}